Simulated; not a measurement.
{"material": "amorphous SiO₂/largely crystalline HfO₂ with an oxide layer of 50% Li and 50% Ti", "family": "dipole layers between amorphous silica and largely crystalline hafnia", "design": {"dopant": "Li", "codopant": "Ti", "share": 50}, "added_cations_1e14_per_cm2": {"Li": 3.63, "Ti": 3.63}, "method": "Learned potentials made this structure. NEP89 quenched the two films, and PET-MAD relaxed them, and then, with every mass set to 25 u, melted the middle of the stack at 5000 K, held it at 3200 K for 4.5 ps, cooled it to 1400 K in 9 ps and then to 100 K, and relaxed it. r²SCAN at 500 eV (PAW, Γ point, dipole correction) then relaxed it for up to 12 steps, towards 0.12 eV/Å. Atoms tagged 0 stayed where the potentials put them, and those tagged 2 moved as one body. The undoped stacks' and crystalline oxides' values were calculated beforehand in the DFT code, with the same PAW files. A threshold shift is the vacuum step of a blank, which is the same stack with a layer of HfO₂, less this stack's.", "check_against_measurements": "This method missed its check: for six elements, differences between mean shifts were 0.32 V off, where 0.25 was allowed and predicting no change gives 0.44. That supports a large change's direction, and not its size. The other quantities are unchecked. No measured shift was compared for Li. Measured with Ti alone, in other stacks: about +0.25 V for 1 nm of its oxide (Maeng et al., Applied Physics Letters 96, 082905, 2010).", "limits": "There is no silicon channel, gate metal or fixed charge, and the layer was put at the interface by hand. The potentials have no explicit long-range electrostatics. PET-MAD's energies favour large dipoles more than r²SCAN's do, so it probably exaggerates differences between layers. The slab's free faces can set its gap. The melt's height is fixed by an assumed volume for each oxide, which the added thickness mostly repeats.", "note": "This is one small glass. Its step scatters from glass to glass by 0.6 to 1.2 V, depending on the layer, so only the mean of many is a prediction. A state's shares are as the DFT code divides it among the atoms, and another division would give other shares.", "zero_of_the_shifts": "The blank only adds HfO₂ to HfO₂, which should shift nothing, yet its vacuum step lies 0.26 ± 0.05 V from that of the stack with no layer, for an unknown cause. So the zero of these shifts is unsure by about that much, and those from the blank were mostly more negative than the measured ones.", "threshold_shift_of_all_cells_V": {"mean": -0.652, "standard_error": 0.075, "cells": 128, "mean_from_the_stack_with_no_layer": -0.387}, "r2SCAN": {"vacuum_step_hafnia_less_silica_eV": -0.608, "slab_gap_eV": 2.695, "highest_filled_state_shares": {"O": 0.94, "Si": 0.0, "Hf": 0.04, "Li": 0.01, "Ti": 0.01}, "lowest_empty_state_shares": {"O": 0.22, "Si": 0.01, "Hf": 0.0, "Li": 0.0, "Ti": 0.76}, "threshold_shift_V": -1.316, "largest_force_left_eV_per_angstrom": 0.326, "dopants": {"Li": {"effective_coordination_number": 3.2, "oxygen_bond_angstrom": 1.994, "share_of_its_oxygens_on_Si": 0.38, "share_of_its_oxygens_on_Hf": 0.77}, "Ti": {"effective_coordination_number": 4.51, "oxygen_bond_angstrom": 1.869, "share_of_its_oxygens_on_Si": 0.32, "share_of_its_oxygens_on_Hf": 0.74}}, "Si_O_Si_bridges": 41, "oxygens_on_one_Si": 14, "O_O_bonds": 0}, "structure_from_the_learned_potentials": {"cell_angstrom": [10.5, 10.5, 28.0], "elements": "O O O O O Si O Si O O O O Si O Si O Si O Si O O O O Si O Si Si Si O Si O O O Si O Si Si O Si Si O O Si O O Si O Si O O O O O O O Si Si O O O O Si O O O O O O Si O O Si O O O O Hf O Hf Hf Hf Hf O O O O O O O Hf O O O O O O Hf O Hf Hf O O O O O O Hf O O O O Hf O Hf O O O Hf O Hf O O O O Hf O O O O O Hf Hf Hf O O Hf Hf O O Hf O Hf Hf Hf O Li O O O O O O Li Li Li Ti O O Ti O Ti Ti", "tags": "111010001010100110011111111010010001111111010010001100111010000001000010112111222221212221211121221211112122112121212222221122122212111112112112111111111111111111", "positions_angstrom": [[4.566, 1.496, 10.593], [2.698, 7.524, 9.65], [3.039, 6.209, 11.811], [7.817, 4.798, 7.921], [4.677, 4.045, 15.26], [1.522, 1.25, 6.17], [5.402, 3.393, 7.664], [4.64, 0.647, 6.301], [3.297, 0.685, 12.756], [2.52, 8.545, 5.35], [4.053, 4.953, 9.652], [1.077, 5.396, 6.651], [4.549, 0.322, 9.412], [9.558, 6.74, 7.882], [8.636, 4.002, 6.764], [9.361, 0.977, 8.962], [3.569, 3.523, 14.207], [3.071, 0.876, 6.056], [10.462, 2.067, 8.523], [2.633, 10.168, 15.099], [2.722, 7.452, 14.387], [7.548, 6.474, 9.899], [6.226, 3.033, 18.395], [0.387, 4.292, 10.406], [9.933, 0.82, 11.518], [9.932, 7.94, 13.869], [2.364, 0.845, 14.091], [1.106, 8.886, 6.067], [9.55, 4.954, 9.831], [4.436, 5.568, 5.669], [0.708, 10.421, 5.607], [0.57, 2.809, 9.81], [4.964, 9.688, 5.667], [10.241, 6.297, 6.462], [1.336, 2.779, 5.564], [6.843, 9.888, 10.918], [2.92, 6.021, 10.214], [7.385, 1.01, 10.844], [4.445, 1.704, 12.232], [8.876, 0.437, 10.376], [1.553, 5.242, 9.9], [8.4, 6.793, 12.486], [2.011, 4.146, 6.197], [6.53, 9.389, 12.371], [1.316, 8.785, 7.694], [4.153, 4.334, 8.148], [8.314, 9.398, 10.325], [5.995, 3.208, 6.14], [0.04, 7.7, 5.684], [4.352, 5.691, 7.29], [0.173, 6.594, 13.284], [7.705, 4.536, 11.882], [7.597, 3.036, 6.034], [9.241, 5.176, 5.795], [3.054, 10.162, 9.343], [9.982, 0.332, 13.073], [7.26, 6.102, 11.474], [9.753, 3.099, 7.506], [5.935, 6.686, 12.113], [5.626, 4.54, 5.275], [3.855, 8.33, 7.589], [4.02, 8.399, 5.959], [4.667, 7.1, 5.223], [5.421, 1.825, 5.535], [1.115, 1.322, 7.715], [5.607, 9.7, 9.912], [2.792, 3.655, 7.55], [5.012, 0.698, 7.885], [2.661, 8.774, 8.611], [3.067, 4.83, 5.155], [5.837, 1.634, 13.099], [8.626, 5.834, 8.85], [9.502, 8.154, 18.276], [5.617, 8.097, 18.838], [2.273, 1.919, 22.844], [2.862, 2.218, 14.848], [1.962, 8.769, 16.292], [9.137, 5.867, 19.303], [7.522, 8.317, 22.417], [2.271, 5.731, 21.322], [0.522, 8.318, 22.42], [0.523, 3.067, 22.419], [7.523, 6.844, 21.029], [9.361, 0.468, 19.114], [0.522, 9.569, 20.835], [0.211, 8.186, 15.299], [0.523, 1.596, 21.029], [5.773, 7.172, 22.843], [0.523, 4.318, 20.836], [6.827, 0.973, 14.855], [9.27, 9.611, 22.79], [7.985, 0.086, 16.584], [1.63, 8.402, 18.523], [2.552, 4.821, 14.308], [9.271, 1.919, 22.843], [0.352, 10.01, 16.953], [4.023, 8.317, 22.42], [7.521, 1.594, 21.029], [5.76, 9.594, 17.186], [5.772, 5.73, 21.321], [5.494, 1.041, 16.41], [2.755, 3.084, 18.204], [7.68, 2.567, 16.087], [8.646, 0.681, 13.88], [2.272, 7.17, 22.845], [3.912, 3.22, 12.642], [5.771, 0.481, 21.319], [9.272, 7.17, 22.844], [6.146, 5.65, 19.316], [8.873, 3.11, 18.55], [4.02, 4.317, 20.838], [9.069, 8.942, 16.452], [7.522, 9.568, 20.833], [3.887, 5.992, 15.69], [4.02, 9.567, 20.836], [4.479, 5.82, 17.541], [2.27, 9.612, 22.793], [2.271, 0.482, 21.32], [0.522, 6.845, 21.03], [9.272, 0.482, 21.318], [5.772, 1.921, 22.844], [5.771, 4.362, 22.795], [6.234, 0.257, 18.827], [0.266, 2.641, 16.887], [7.522, 3.066, 22.42], [4.022, 1.595, 21.03], [2.331, 6.829, 16.814], [4.022, 6.843, 21.033], [7.52, 4.318, 20.836], [2.269, 4.362, 22.796], [7.605, 1.474, 18.035], [9.272, 5.731, 21.32], [9.299, 3.925, 16.481], [3.869, 8.902, 17.163], [7.672, 5.232, 17.3], [7.418, 7.11, 18.664], [3.708, 7.331, 18.572], [9.272, 4.36, 22.793], [1.716, 0.678, 19.059], [6.565, 7.914, 13.732], [5.772, 9.612, 22.792], [1.031, 2.594, 18.664], [0.472, 6.558, 18.499], [4.022, 3.066, 22.42], [2.254, 5.923, 19.273], [6.226, 3.909, 16.43], [9.158, 4.447, 14.487], [6.172, 9.552, 14.976], [0.233, 4.256, 12.019], [10.205, 9.207, 12.929], [10.497, 5.439, 17.018], [0.805, 0.996, 13.709], [4.136, 4.157, 18.87], [7.142, 2.611, 11.906], [3.847, 2.058, 16.884], [7.407, 4.258, 18.89], [7.27, 8.124, 16.965], [8.466, 8.027, 14.604], [2.05, 6.295, 13.296], [5.405, 6.897, 14.932], [9.294, 5.069, 12.88], [0.407, 9.914, 18.806]]}, "structure_after_r2SCAN": {"cell_angstrom": [10.5, 10.5, 28.0], "elements": "O O O O O Si O Si O O O O Si O Si O Si O Si O O O O Si O Si Si Si O Si O O O Si O Si Si O Si Si O O Si O O Si O Si O O O O O O O Si Si O O O O Si O O O O O O Si O O Si O O O O Hf O Hf Hf Hf Hf O O O O O O O Hf O O O O O O Hf O Hf Hf O O O O O O Hf O O O O Hf O Hf O O O Hf O Hf O O O O Hf O O O O O Hf Hf Hf O O Hf Hf O O Hf O Hf Hf Hf O Li O O O O O O Li Li Li Ti O O Ti O Ti Ti", "tags": "111010001010100110011111111010010001111111010010001100111010000001000010112111222221212221211121221211112122112121212222221122122212111112112112111111111111111111", "positions_angstrom": [[4.566, 1.418, 10.608], [2.729, 7.544, 9.673], [2.946, 6.134, 11.8], [7.817, 4.798, 7.921], [4.534, 3.828, 15.342], [1.522, 1.25, 6.17], [5.402, 3.393, 7.664], [4.64, 0.647, 6.301], [3.259, 0.489, 12.726], [2.52, 8.545, 5.35], [4.062, 4.948, 9.653], [1.077, 5.396, 6.651], [4.552, 0.28, 9.404], [9.558, 6.74, 7.882], [8.636, 4.002, 6.764], [9.332, 1.002, 8.96], [3.471, 3.31, 14.238], [3.071, 0.876, 6.056], [10.462, 2.067, 8.523], [2.606, 9.913, 15.072], [2.66, 7.234, 14.402], [7.549, 6.423, 9.919], [6.365, 2.817, 18.306], [0.447, 4.304, 10.321], [9.923, 0.628, 11.465], [9.75, 7.7, 13.764], [2.311, 0.586, 14.066], [1.106, 8.886, 6.067], [9.573, 4.951, 9.821], [4.436, 5.568, 5.669], [0.708, 10.421, 5.607], [0.614, 2.804, 9.778], [4.964, 9.688, 5.667], [10.241, 6.297, 6.462], [1.336, 2.779, 5.564], [6.84, 9.713, 10.862], [2.922, 6.021, 10.195], [7.365, 0.847, 10.851], [4.404, 1.531, 12.249], [8.85, 0.329, 10.315], [1.57, 5.271, 9.76], [8.386, 6.592, 12.492], [2.011, 4.146, 6.197], [6.564, 9.092, 12.275], [1.316, 8.785, 7.694], [4.153, 4.334, 8.148], [8.295, 9.293, 10.168], [5.995, 3.208, 6.14], [0.04, 7.7, 5.684], [4.352, 5.691, 7.29], [0.097, 6.372, 13.282], [7.75, 4.353, 11.791], [7.597, 3.036, 6.034], [9.241, 5.176, 5.795], [3.036, 10.173, 9.319], [9.916, 0.067, 13.002], [7.256, 5.922, 11.452], [9.753, 3.099, 7.506], [5.893, 6.402, 12.078], [5.626, 4.54, 5.275], [3.855, 8.33, 7.589], [4.02, 8.399, 5.959], [4.667, 7.1, 5.223], [5.421, 1.825, 5.535], [1.115, 1.322, 7.715], [5.569, 9.615, 9.88], [2.792, 3.655, 7.55], [5.012, 0.698, 7.885], [2.661, 8.774, 8.611], [3.067, 4.83, 5.155], [5.799, 1.412, 13.09], [8.626, 5.834, 8.85], [9.58, 7.806, 18.186], [5.555, 7.984, 18.926], [2.27, 1.581, 22.748], [2.749, 1.987, 14.809], [1.881, 8.461, 16.202], [9.084, 5.613, 19.181], [7.52, 7.979, 22.322], [2.268, 5.392, 21.226], [0.519, 7.98, 22.324], [0.52, 2.728, 22.324], [7.52, 6.506, 20.934], [9.317, 0.074, 19.057], [0.519, 9.23, 20.739], [0.094, 8.031, 15.141], [0.52, 1.257, 20.934], [5.77, 6.834, 22.748], [0.52, 3.98, 20.741], [6.771, 0.668, 14.811], [9.267, 9.273, 22.695], [7.873, -0.234, 16.585], [1.736, 8.149, 18.483], [2.459, 4.61, 14.282], [9.268, 1.581, 22.747], [0.335, 9.669, 16.89], [4.02, 7.978, 22.325], [7.518, 1.256, 20.933], [5.709, 9.34, 17.115], [5.768, 5.392, 21.226], [5.384, 0.743, 16.323], [2.641, 2.85, 17.941], [7.676, 2.153, 15.983], [8.592, 0.435, 13.815], [2.269, 6.832, 22.75], [3.891, 3.038, 12.688], [5.768, 0.143, 21.223], [9.269, 6.832, 22.749], [6.345, 5.541, 19.118], [8.956, 2.747, 18.517], [4.017, 3.978, 20.742], [9.026, 8.675, 16.43], [7.519, 9.229, 20.738], [3.766, 5.778, 15.756], [4.017, 9.228, 20.74], [4.304, 5.708, 17.604], [2.267, 9.274, 22.698], [2.268, 0.143, 21.224], [0.519, 6.506, 20.935], [9.269, 0.144, 21.222], [5.769, 1.583, 22.748], [5.768, 4.024, 22.7], [6.178, 0.006, 18.809], [0.144, 1.904, 16.662], [7.519, 2.728, 22.324], [4.019, 1.256, 20.935], [1.861, 6.435, 16.673], [4.019, 6.505, 20.938], [7.517, 3.979, 20.741], [2.266, 4.023, 22.701], [7.615, 1.205, 18.07], [9.269, 5.393, 21.225], [9.345, 3.377, 16.269], [3.873, 8.41, 16.974], [7.854, 4.648, 16.915], [7.449, 7.237, 18.939], [3.689, 7.24, 18.695], [9.268, 4.022, 22.697], [1.678, 0.437, 18.972], [6.456, 7.639, 13.716], [5.77, 9.274, 22.697], [0.869, 2.431, 18.376], [0.556, 6.127, 18.33], [4.019, 2.728, 22.325], [2.29, 5.659, 19.207], [6.278, 3.503, 16.363], [9.32, 4.058, 14.321], [6.101, 9.247, 14.924], [0.374, 4.214, 11.935], [10.019, 8.942, 12.788], [10.756, 4.379, 17.433], [0.758, 0.669, 13.654], [3.768, 4.047, 18.744], [7.065, 2.461, 11.894], [3.781, 1.816, 16.809], [7.568, 4.136, 18.639], [7.234, 7.874, 17.065], [8.338, 7.745, 14.614], [1.976, 6.093, 13.295], [5.296, 6.579, 14.882], [9.353, 4.834, 12.784], [0.462, 9.637, 18.737]]}, "run_times": ["melt and quench of 2 cells with the learned potential PET-MAD, 64 runs (162 atoms): 2,114 to 5,623 s each on 4 vCPUs (AMD EPYC, Intel Xeon).", "r²SCAN relaxation, 128 runs (162 atoms): 72 to 1,006 s each on 16 vCPUs (AMD EPYC, Intel Xeon).", "HSE06 single point, 4 runs (162 atoms): 407 to 1,090 s each on 16 vCPUs (AMD EPYC, Intel Xeon)."]}